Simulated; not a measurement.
{"formula": "Ta2CS2", "space_group": "R-3m", "property": "electric field gradients and quadrupole couplings", "method": {"name": "r²SCAN+rVV10", "program": "dft", "known_error": "In our tests on 74 crystals, 83 quadrupole couplings of various elements lay typically 10% from the measured ones, and within 25% four times in five, though small ones can be far off."}, "notes": ["The gradients are for atoms at rest. Vzz is the tensor's principal value of largest size. A coupling is the size of eQVzz/h, for the isotope's tabulated quadrupole moment Q (Stone, IAEA, INDC(NDS)-0833, 2021).", "Spin–orbit coupling is left out, which can move the gradients at and beside Ta. In our tests it moved some heavy elements' by next to nothing, and Bi's in Bi₂Se₃ by over half."], "caution": "Some of these results are doubtful; see the notes after them.", "structure": {"cell": {"a": 3.276, "c": 25.737}, "sites": [["Ta", "6c", 0, 0, 0.3792], ["C", "3a", 0, 0, 0], ["S", "6c", 0, 0, 0.2251]], "relaxed_in": "r²SCAN+rVV10", "starting_structure": "a calculated one from the Materials Project"}, "values": {"sites": {"Ta": {"Vzz_1e21_V_per_m2": -8.01, "asymmetry": 0.0, "isotope": "181Ta", "quadrupole_coupling_size_MHz": 614, "highest_NQR_line_MHz": 131}, "C": {"Vzz_1e21_V_per_m2": 0.08, "asymmetry": 0.0}, "S": {"Vzz_1e21_V_per_m2": -1.69, "asymmetry": 0.0, "Vzz_axis": "along c", "isotope": "33S", "quadrupole_coupling_size_MHz": 2.83, "highest_NQR_line_MHz": 1.42}}}, "ground_state": {"method": "r²SCAN+rVV10", "program": "dft", "energy_above_hull_meV_per_atom": 15, "magnetic_order": "none"}, "notes_on_the_results": {"notes": ["By Löwdin's projections, S's p orbital along the axis of Vzz holds 1.54 electrons, and the two across it 1.45 each on average. These counts move charge from anions to cations, so they compare only between sites with like neighbours, and to about 0.03 electron. In our tests an imbalance of under 0.2 electron followed the gradient poorly.", "At Ta and C, a coarser mesh of k-points may change the gradient by up to a quarter, or by 0.04 × 10²¹ V/m² where it is small.", "The remaining notes are on the crystal's structure and ground state.", "The crystal lies 15 meV per atom above another structure of this formula, one from our own calculations in space group P3m1."]}, "run_times": {"this_property": ["r²SCAN+rVV10 single point with electric field gradients (5 atoms, 5,488 k-points): 7 s on 16 vCPUs (AMD EPYC).", "r²SCAN+rVV10 single point with electric field gradients (5 atoms, 2,700 k-points): 14 s on 4 vCPUs (AMD EPYC).", "r²SCAN+rVV10 single point (5 atoms, 1,250 k-points): 13 s on 4 vCPUs (AMD EPYC).", "Together these used 3.7 vCPU-minutes."]}}